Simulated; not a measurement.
{"formula": "CaAl2S4", "space_group": "Fddd", "property": "electronic permittivity and Born charges", "method": {"name": "HSE06 perturbation theory, with the ions held, on the structure from r²SCAN", "program": "dft", "known_error": "In our tests of HSE06 on 19 crystals without moments, the electronic permittivity was typically 2% from the measured one, and at worst 35% too low."}, "notes": ["The indices and the reflectance, at normal incidence, hold well below the gap and above the vibrations, and the polarisability is by Clausius and Mossotti's relation. A single permittivity is a mean over directions, and the single index and the reflectance follow from the mean electronic permittivity. The principal indices are listed lowest first, and the birefringence is their spread.", "Tensors have x along a and y in the plane of a and b, and a Born tensor is that of the atom at its site's listed position, with a row for each direction of the field. An element's sites are numbered in the structure's order.", "The structure's stability wasn't tested in HSE06.", "The remaining notes are on the crystal's structure and ground state.", "The gap in r²SCAN is typically 20 to 30% too narrow, by our tests."], "caution": "Some of these results are doubtful; see the notes after them.", "values": {"electronic_permittivity": 4.46, "refractive_index": 2.11, "principal_refractive_indices": [2.051, 2.117, 2.168], "birefringence": 0.117, "reflectance_below_the_gap": 0.128, "electronic_polarisability_Å3_per_formula_unit": 19.6, "electronic_permittivity_tensor": [[4.7, 0, 0], [0, 4.48, 0], [0, 0, 4.21]], "born_charges_e": [{"site": "Ca1", "mean": 2.56, "tensor": [[2.31, 0, 0], [0, 2.58, 0], [0, 0, 2.8]]}, {"site": "Ca2", "mean": 2.57, "tensor": [[2.01, 0, 0], [0, 2.84, 0], [0, 0, 2.87]]}, {"site": "Ca3", "mean": 2.57, "tensor": [[2.16, 0.03, 0], [-0.17, 2.71, 0], [0, 0, 2.83]]}, {"site": "Al1", "mean": 2.47, "tensor": [[2.93, 0.4, 0.02], [0.02, 2.68, 0.04], [-0.01, 0.02, 1.8]]}, {"site": "Al2", "mean": 2.57, "tensor": [[3.0, 0, -0.02], [0.28, 2.6, -0.02], [0, -0.01, 2.12]]}, {"site": "S1", "mean": -1.85, "tensor": [[-1.59, 0.14, 0.06], [0.11, -2.07, -0.03], [0.05, -0.01, -1.89]]}, {"site": "S2", "mean": -1.87, "tensor": [[-2.05, 0.26, 0.06], [0.17, -1.62, 0.04], [0.04, 0, -1.93]]}, {"site": "S3", "mean": -1.93, "tensor": [[-1.88, 0.19, 0], [0.15, -2.5, -0.02], [-0.01, -0.01, -1.42]]}, {"site": "S4", "mean": -1.96, "tensor": [[-2.57, 0.16, 0], [0.2, -1.8, 0.01], [0, 0, -1.52]]}]}, "structure": {"origin_choice": 2, "cell": {"a": 12.084, "b": 20.072, "c": 20.233}, "sites": [["Ca", "8a", 0.125, 0.125, 0.125], ["Ca", "8b", 0.125, 0.125, 0.625], ["Ca", "16g", 0.125, 0.125, 0.3731], ["Al", "32h", 0.0841, 0.3038, 0.2499], ["Al", "32h", 0.1228, 0.2615, 0.7505], ["S", "32h", 0.001, 0.0002, 0.9155], ["S", "32h", 0.0011, 0.2503, 0.6661], ["S", "32h", 0.004, 0.3445, 0.4988], ["S", "32h", 0.0146, 0.079, 0.7509]], "relaxed_in": "r²SCAN", "starting_structure": "a calculated one from the Materials Project"}, "ground_state": {"method": "r²SCAN", "program": "dft", "energy_above_hull_meV_per_atom": 0, "magnetic_order": "none"}, "notes_on_the_results": {"notes": ["Those differ slightly, which adds to the error of any difference between the runs, and can by itself fail a check.", "The field's k-mesh was a little too coarse. So HSE06's response is corrected by two thirds of the change that r²SCAN shows from that mesh to a converged one, since HSE06's electronic permittivity changed by about that share in our tests. Uncorrected, the mean electronic permittivity is 4.40."]}, "run_times": {"this_property": ["HSE06 single point (56 atoms, 3 k-points): 37 s on 16 vCPUs (AMD EPYC).", "HSE06 DFPT permittivity and Born charges with their ground state (56 atoms, 3 k-points): 8.2 min on 32 vCPUs (AMD EPYC).", "r²SCAN DFPT permittivity and Born charges with their ground state (56 atoms, 3 k-points): 3.1 min on 16 vCPUs (AMD EPYC).", "r²SCAN DFPT permittivity and Born charges with their ground state (56 atoms, 2×2×2 k-mesh, further k-points of its own for the field's response): 54 s on 16 vCPUs (AMD EPYC).", "Together these used 5.6 vCPU-hours."]}}